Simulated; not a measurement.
{"material": "monolayer ZrSe₂ on Co(0001)", "family": "contacts to monolayer semiconductors", "design": {"channel": "ZrSe2", "contact": "Co", "face": null}, "system": "monolayer ZrSe₂ on Co(0001)", "channel": "ZrSe₂", "contact": "Co", "contact_structure": "hcp", "contact_face": "(0001)", "method": "One unstrained sheet on a slab of the contact, relaxed in r²SCAN+rVV10 by our DFT code, with 0.1 eV of Gaussian smearing, from a structure that the learned potential PET-MAD had chosen and relaxed. The free sheet's HSE06 band edges, with spin–orbit shifts from r²SCAN in VASP, are placed by the electrostatic potential at the sheet's innermost atoms. The values are the cells' weighted mean.", "check_against_measurements": {"summary": "Against published spectra of 18 monolayers on clean conductors (such as those of Bruix et al.), hole barriers were 0.20 eV off (root mean square, and 0.64 at worst), and the change from one channel to another 0.13 eV off, while three monolayer transistors' electron barriers (Xing et al. and Liu et al.) were 0.16 to 0.63 eV under the calculated ones. The change from one contact to another is much less sure: in those spectra it was 0.23 eV off, no better than predicting no change (0.20), and in devices, mostly of thicker flakes that were calculated as one sheet, it was 0.34 eV off against 0.42, a gain that rests on one laboratory's series, with only 5 of 14 large calculated changes measured at half their size or more. One more measured contact gave no result, as its relaxation didn't settle. A later comparison, with one spectrum each of MoSSe, WSSe, PtTe₂, phosphorene, arsenene and PbI₂ (such as that of Sakano et al.), was worse: their hole barriers were 0.38 eV off (0.73 for phosphorene), and a change of channel 0.41 eV, against 0.73 for predicting none. Beyond those, only the dichalcogenides of Mo and W, PtSe₂, InSe and GaSe were compared. The other properties, the metallic compounds and most of the other contacts weren't.", "properties": {"electron barrier": {"bar": "missed, with an error of 0.23 eV in a change of contact in spectra, against 0.20 for predicting no change, though it met the bar in devices and, over all the spectra, for a change of channel", "least_change_taken_as_resolved": "0.45 eV"}, "hole barrier": {"bar": "missed, with an error of 0.23 eV in a change of contact in spectra, against 0.20 for predicting no change, though it met the bar in devices and, over all the spectra, for a change of channel", "least_change_taken_as_resolved": "0.45 eV"}}, "failed": {"a barrier's change between two contacts, against spectra": "an error in a change of 0.23 eV, against a bar of 0.40 and 0.20 for predicting no change, though it beat that against devices"}}, "limits": "This is an ideal, clean and static contact to an undoped sheet, unlike a metal that is evaporated straight onto one. The free sheet's edges are moved rigidly, which leaves out the contact's screening of the gap and the mixing of their states. Barriers read from transistors can be far lower. Only pure Fe, Co and Ni have spin, and no charge density wave is looked for, though a contact's free top layer can relax into one. The sheet can shift one thin slab's work function by up to about 0.3 eV.", "caution": "Some of these results are doubtful; see the notes after them.", "definitions": "The electron barrier is the sheet's conduction edge less the Fermi level, and the hole barrier the Fermi level less its valence edge. The spacing is between the two facing planes of atoms. The work of separation parts the two without letting either relax.", "free_sheet": {"structure": "1T", "lattice_A": [3.792, 3.792], "ionisation_energy_eV": 6.015, "electron_affinity_eV": 4.972}, "values": {"electron_barrier_eV": 0.276, "hole_barrier_eV": 0.766, "work_function_of_slab_underside_eV": 5.043, "vacuum_level_change_on_adding_sheet_eV": -0.034, "rigid_work_of_separation_J_per_m2": 1.255, "spacing_between_outer_planes_A": 2.243}, "cells": [{"contact_thickness": "5 planes", "contact_strains": [0.0077, 0.0077], "area_A2": 37.36, "weight": 0.5, "values": {"electron_barrier_eV": 0.281, "hole_barrier_eV": 0.762, "work_function_of_slab_underside_eV": 5.03, "vacuum_level_change_on_adding_sheet_eV": -0.02, "rigid_work_of_separation_J_per_m2": 1.244, "spacing_between_outer_planes_A": 2.241}, "largest_force_eV_per_A": 0.021, "structure_from_learned_potential": {"cell_A": [[0.0, 6.568, 0.0], [-5.688, -3.284, 0.0], [0.0, 0.0, 26.879]], "symbols": ["Zr", "Se", "Se", "Zr", "Se", "Se", "Zr", "Se", "Se", "Co", "Co", "Co", "Co", "Co", "Co", "Co", "Co", "Co", "Co", "Co", "Co", "Co", "Co", "Co", "Co", "Co", "Co", "Co", "Co", "Co", "Co", "Co", "Co", "Co", "Co", "Co", "Co", "Co", "Co", "Co", "Co", "Co", "Co", "Co"], "positions_A": [[-4.881, 3.161, 18.323], [-4.873, 5.334, 19.879], [-2.977, 4.217, 16.581], [-1.105, 3.107, 18.325], [-1.064, 5.31, 19.877], [0.816, 4.222, 16.83], [-2.947, 6.394, 18.322], [-2.991, 8.589, 19.872], [-1.083, 7.505, 16.592], [-0.001, -0.008, 14.659], [-0.805, 2.345, 14.657], [-2.442, 0.473, 14.656], [-4.041, -1.401, 14.634], [-1.63, 4.671, 14.635], [-3.266, 2.828, 14.633], [-4.876, 0.937, 14.613], [-1.354, -0.469, 12.748], [-2.167, 1.877, 12.748], [-3.792, 0.0, 12.748], [-5.418, -1.877, 12.748], [-2.98, 4.223, 12.748], [-4.605, 2.346, 12.748], [-0.542, 3.753, 12.748], [0.0, 0.0, 10.813], [-0.813, 2.346, 10.813], [-2.438, 0.469, 10.813], [-4.063, -1.408, 10.813], [-1.625, 4.692, 10.813], [-3.251, 2.815, 10.813], [-4.876, 0.938, 10.813], [-1.354, -0.469, 8.874], [-2.167, 1.877, 8.874], [-3.792, 0.0, 8.874], [-5.418, -1.877, 8.874], [-2.98, 4.223, 8.874], [-4.605, 2.346, 8.874], [-0.542, 3.753, 8.874], [0.0, 0.0, 7.0], [-0.813, 2.346, 7.0], [-2.438, 0.469, 7.0], [-4.063, -1.408, 7.0], [-1.625, 4.692, 7.0], [-3.251, 2.815, 7.0], [-4.876, 0.938, 7.0]]}, "structure_after_dft": {"cell_A": [[0.0, 6.568, 0.0], [-5.688, -3.284, 0.0], [0.0, 0.0, 26.879]], "symbols": ["Zr", "Se", "Se", "Zr", "Se", "Se", "Zr", "Se", "Se", "Co", "Co", "Co", "Co", "Co", "Co", "Co", "Co", "Co", "Co", "Co", "Co", "Co", "Co", "Co", "Co", "Co", "Co", "Co", "Co", "Co", "Co", "Co", "Co", "Co", "Co", "Co", "Co", "Co", "Co", "Co", "Co", "Co", "Co", "Co"], "positions_A": [[-4.868, 3.116, 18.598], [-4.878, 5.314, 20.136], [-2.975, 4.223, 16.915], [-1.07, 3.138, 18.599], [-1.078, 5.325, 20.135], [0.817, 4.223, 17.02], [-2.989, 6.414, 18.599], [-2.97, 8.598, 20.135], [-1.08, 7.508, 16.903], [-0.021, 0.002, 14.724], [-0.804, 2.327, 14.724], [-2.425, 0.486, 14.723], [-4.033, -1.392, 14.691], [-1.627, 4.658, 14.691], [-3.279, 2.834, 14.691], [-4.876, 0.938, 14.692], [-1.354, -0.469, 12.77], [-2.167, 1.877, 12.77], [-3.792, 0.0, 12.77], [-5.418, -1.877, 12.77], [-2.98, 4.223, 12.77], [-4.605, 2.346, 12.77], [-0.542, 3.753, 12.77], [0.0, 0.0, 10.757], [-0.813, 2.346, 10.757], [-2.438, 0.469, 10.757], [-4.063, -1.408, 10.757], [-1.625, 4.692, 10.757], [-3.251, 2.815, 10.757], [-4.876, 0.938, 10.757], [-1.354, -0.469, 8.738], [-2.167, 1.877, 8.738], [-3.792, 0.0, 8.738], [-5.418, -1.877, 8.738], [-2.98, 4.223, 8.738], [-4.605, 2.346, 8.738], [-0.542, 3.753, 8.738], [0.0, 0.0, 6.814], [-0.813, 2.346, 6.814], [-2.438, 0.469, 6.814], [-4.063, -1.408, 6.814], [-1.625, 4.692, 6.814], [-3.251, 2.815, 6.814], [-4.876, 0.938, 6.814]]}}, {"contact_thickness": "6 planes", "contact_strains": [0.0077, 0.0077], "area_A2": 37.36, "weight": 0.5, "values": {"electron_barrier_eV": 0.272, "hole_barrier_eV": 0.771, "work_function_of_slab_underside_eV": 5.056, "vacuum_level_change_on_adding_sheet_eV": -0.049, "rigid_work_of_separation_J_per_m2": 1.267, "spacing_between_outer_planes_A": 2.246}, "largest_force_eV_per_A": 0.028, "structure_from_learned_potential": {"cell_A": [[0.0, 6.568, 0.0], [-5.688, -3.284, 0.0], [0.0, 0.0, 28.807]], "symbols": ["Zr", "Se", "Se", "Zr", "Se", "Se", "Zr", "Se", "Se", "Co", "Co", "Co", "Co", "Co", "Co", "Co", "Co", "Co", "Co", "Co", "Co", "Co", "Co", "Co", "Co", "Co", "Co", "Co", "Co", "Co", "Co", "Co", "Co", "Co", "Co", "Co", "Co", "Co", "Co", "Co", "Co", "Co", "Co", "Co", "Co", "Co", "Co", "Co", "Co", "Co", "Co"], "positions_A": [[-7.611, 2.17, 20.252], [-7.566, 4.372, 21.807], [-5.686, 3.285, 18.76], [-3.759, 2.174, 20.253], [-3.804, 4.368, 21.803], [-1.896, 3.283, 18.522], [-5.694, 5.507, 20.253], [-5.688, 7.682, 21.806], [-3.792, 6.567, 18.511], [-0.0, -0.001, 16.544], [-0.813, 2.338, 16.589], [-2.442, 0.448, 16.566], [-4.078, -1.394, 16.564], [-1.618, 4.692, 16.588], [-3.254, 2.819, 16.588], [-4.854, 0.945, 16.564], [-1.354, -0.469, 14.679], [-2.167, 1.877, 14.679], [-3.792, 0.0, 14.679], [-5.418, -1.877, 14.679], [-2.98, 4.223, 14.679], [-4.605, 2.346, 14.679], [-0.542, 3.753, 14.679], [0.0, 0.0, 12.743], [-0.813, 2.346, 12.743], [-2.438, 0.469, 12.743], [-4.063, -1.408, 12.743], [-1.625, 4.692, 12.743], [-3.251, 2.815, 12.743], [-4.876, 0.938, 12.743], [-1.354, -0.469, 10.813], [-2.167, 1.877, 10.813], [-3.792, 0.0, 10.813], [-5.418, -1.877, 10.813], [-2.98, 4.223, 10.813], [-4.605, 2.346, 10.813], [-0.542, 3.753, 10.813], [0.0, 0.0, 8.875], [-0.813, 2.346, 8.875], [-2.438, 0.469, 8.875], [-4.063, -1.408, 8.875], [-1.625, 4.692, 8.875], [-3.251, 2.815, 8.875], [-4.876, 0.938, 8.875], [-1.354, -0.469, 7.0], [-2.167, 1.877, 7.0], [-3.792, 0.0, 7.0], [-5.418, -1.877, 7.0], [-2.98, 4.223, 7.0], [-4.605, 2.346, 7.0], [-0.542, 3.753, 7.0]]}, "structure_after_dft": {"cell_A": [[0.0, 6.568, 0.0], [-5.688, -3.284, 0.0], [0.0, 0.0, 28.807]], "symbols": ["Zr", "Se", "Se", "Zr", "Se", "Se", "Zr", "Se", "Se", "Co", "Co", "Co", "Co", "Co", "Co", "Co", "Co", "Co", "Co", "Co", "Co", "Co", "Co", "Co", "Co", "Co", "Co", "Co", "Co", "Co", "Co", "Co", "Co", "Co", "Co", "Co", "Co", "Co", "Co", "Co", "Co", "Co", "Co", "Co", "Co", "Co", "Co", "Co", "Co", "Co", "Co"], "positions_A": [[-7.569, 2.198, 20.577], [-7.582, 4.387, 22.116], [-5.685, 3.286, 19.0], [-3.802, 2.197, 20.578], [-3.784, 4.378, 22.116], [-1.894, 3.286, 18.877], [-5.685, 5.462, 20.577], [-5.691, 7.661, 22.117], [-3.789, 6.571, 18.892], [-0.0, -0.0, 16.667], [-0.828, 2.349, 16.692], [-2.442, 0.441, 16.666], [-4.085, -1.39, 16.666], [-1.621, 4.677, 16.692], [-3.24, 2.826, 16.692], [-4.85, 0.948, 16.666], [-1.354, -0.469, 14.759], [-2.167, 1.877, 14.759], [-3.792, 0.0, 14.759], [-5.418, -1.877, 14.759], [-2.98, 4.223, 14.759], [-4.605, 2.346, 14.759], [-0.542, 3.753, 14.759], [0.0, 0.0, 12.692], [-0.813, 2.346, 12.692], [-2.438, 0.469, 12.692], [-4.063, -1.408, 12.692], [-1.625, 4.692, 12.692], [-3.251, 2.815, 12.692], [-4.876, 0.938, 12.692], [-1.354, -0.469, 10.743], [-2.167, 1.877, 10.743], [-3.792, 0.0, 10.743], [-5.418, -1.877, 10.743], [-2.98, 4.223, 10.743], [-4.605, 2.346, 10.743], [-0.542, 3.753, 10.743], [0.0, 0.0, 8.681], [-0.813, 2.346, 8.681], [-2.438, 0.469, 8.681], [-4.063, -1.408, 8.681], [-1.625, 4.692, 8.681], [-3.251, 2.815, 8.681], [-4.876, 0.938, 8.681], [-1.354, -0.469, 6.768], [-2.167, 1.877, 6.768], [-3.792, 0.0, 6.768], [-5.418, -1.877, 6.768], [-2.98, 4.223, 6.768], [-4.605, 2.346, 6.768], [-0.542, 3.753, 6.768]]}}], "notes_on_the_results": {"notes": ["the sheet is chemically bound, by over 1 J/m², so mixed states may lie in its gap, and the barriers only say where the free sheet's edges would lie"]}, "run_times": ["starting structure from the learned potential PET-MAD, 2 runs (44 to 51 atoms): 38 to 39 s each on 16 vCPUs (Intel Xeon).", "r²SCAN+rVV10 relaxation in our DFT code (44 atoms): 1,477 s on 16 vCPUs (Intel Xeon).", "r²SCAN+rVV10 single point in our DFT code, 2 runs (44 to 51 atoms): 387 to 596 s each on 60 vCPUs (AMD EPYC).", "r²SCAN+rVV10 single points on the whole and its two parts in our DFT code (44 atoms): 470 s on 16 vCPUs (AMD EPYC).", "r²SCAN+rVV10 relaxation in our DFT code (51 atoms): 385 s on 60 vCPUs (AMD EPYC).", "r²SCAN+rVV10 single points on the whole and its two parts in our DFT code (51 atoms): 258 s on 60 vCPUs (AMD EPYC)."]}